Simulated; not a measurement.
{"formula": "SrAuF6", "space_group": "P-1", "property": "lattice thermal conductivity", "of": {"temperature_K": 300}, "method": {"name": "the phonons' Boltzmann equation with three-phonon, four-phonon and isotope scattering but none by spins, and wave-like tunnelling between branches, on forces from r²SCAN", "program": "The DFT code, phono3py 4.13 and FourPhonon 1.3, with our own scripts for the force constants", "known_error": "In our test of r²SCAN near 300 K on 7 crystals with such strongly damped phonons, it was typically a factor of 1.4 from the measured value, and mostly too low. None of those was a metal or a magnet, or held hydrogen."}, "notes": ["The crystal is taken as perfectly ordered, and any mixing of its elements on one kind of site, as in a solid solution, would usually lower the conductivity, and greatly if their masses differ widely.", "The conductivity is a mean over directions, for the perfect lattice as it is at 0 K, whether or not that survives to this temperature.", "The force constants were fitted to the forces in 86 randomly displaced supercells, with Born charges found by perturbation theory with PBEsol+U, on the crystal as relaxed in that, with a U of 2.5 eV on Au.", "The forces are those of the antiferromagnetic state that was calculated, at 0 K. Heat that the spins carry is left out, and so is their scattering of phonons. That scattering would lower the lattice's part, above all where the spins are disordered. In our test at 300 K, MnF₂, MnO and MnTe, and NiO and Fe₂O₃ with a U, came out at 0.7 to 1.4 times their measured conductivities, but Cr₂O₃ at 3.4 times.", "The strongest bonds set the cubic forces' share, which says little of a loosely held atom.", "The carriers' medians are weighted by the heat that each mode carries, and that of the free path needn't be the product of the other two. These medians follow whichever modes still carry the heat, so more scattering can raise them.", "The carriers' speed along a direction is only its part that way, and the figures that name no direction are of the mean.", "Branches are counted from the lowest at each wavevector.", "The phonons' mesh has 1,331 wavevectors, and a listed mode's share of the heat is that of all its equivalent wavevectors together. The modes nearest Γ also stand for the longer waves that the mesh misses, so their shares, and those of the lowest frequencies, depend on the mesh.", "Tunnelling between branches is in the conductivity, and is left out of the shares of the heat and of the medians.", "An element's sites are numbered in the order in which the structure lists them.", "The heat capacity and the diffusivity too are the vibrations' alone.", "Wavevectors q are in the reciprocal axes of the conventional cell.", "The values leave out spin–orbit coupling.", "The remaining notes are on the crystal's structure and ground state.", "r²SCAN can choose the wrong magnetic order, or give one to a crystal that really has none."], "caution": "Some of these results are doubtful; see the notes after them.", "structure": {"cell": {"a": 4.472, "b": 4.907, "c": 6.113, "alpha": 99.79, "beta": 126.64, "gamma": 83.08}, "sites": [["Sr", "1a", 0, 0, 0], ["Au", "1g", 0, 0.5, 0.5], ["F", "2i", 0.1182, 0.5643, 0.2559], ["F", "2i", 0.2822, 0.1548, 0.5415], ["F", "2i", 0.4178, 0.7561, 0.8646]], "relaxed_in": "r²SCAN", "starting_structure": "a calculated one from the Open Quantum Materials Database"}, "values": {"conductivity_W_per_m_K": 1.7, "conductivity_by_axis_W_per_m_K": {"a": 1.9, "b": 1.5, "c": 1.8}, "principal_conductivities_W_per_m_K": [1.1, 1.7, 2.2], "isotopically_pure_conductivity_W_per_m_K": 1.7, "conductivity_in_100_nm_grains_W_per_m_K": 1.5, "conductivity_by_axis_within_one_100_nm_grain_W_per_m_K": {"a": 1.7, "b": 1.4, "c": 1.6}, "frequency_below_which_heat_is_carried_in_100_nm_grains_cm-1": {"50%": 63, "90%": 376}, "percent_of_heat_by_the_lowest_three_branches_in_100_nm_grains": 62, "lattice_thermal_diffusivity_mm2_per_s": 0.62, "isochoric_heat_capacity_MJ_per_m3_K": 2.69, "heat_carriers": {"median_free_path_nm": 4.5, "median_speed_km_per_s": 2.0, "median_lifetime_ps": 2.3, "percent_of_heat_capacity_that_carries_half_the_heat": 2.6}, "heat_carriers_along_the_best_direction": {"median_speed_km_per_s": 1.6, "median_lifetime_ps": 2.6, "percent_of_heat_capacity_that_carries_half_the_heat": 1.3}, "heat_carriers_along_the_worst_direction": {"median_speed_km_per_s": 1.1, "median_lifetime_ps": 2.1, "percent_of_heat_capacity_that_carries_half_the_heat": 2.1}, "frequency_below_which_heat_is_carried_cm-1": {"50%": 58, "90%": 359}, "percent_of_heat_by_frequency_cm-1": {"0 to 50": 41, "50 to 100": 31, "100 to 150": 5, "150 to 200": 3, "200 to 250": 4, "250 to 300": 4, "300 to 350": 2, "350 to 400": 4, "400 to 450": 1, "450 to 500": 1, "over 500": 5}, "percent_of_heat_by_branch": {"1": 16, "2": 25, "3": 24, "4": 4, "5": 3, "6": 2, "7 to 24": 26}, "modes_that_carry_the_most_heat": [{"branch": 3, "at": "q = (1/11, 0, −1/11)", "equivalent_wavevectors": 2, "frequency_cm-1": 28, "speed_km_per_s": 4.0, "lifetime_ps": 17, "percent_of_heat": 2.3}, {"branch": 3, "at": "q = (0, 0, 1/11)", "equivalent_wavevectors": 2, "frequency_cm-1": 21, "speed_km_per_s": 4.0, "lifetime_ps": 18, "percent_of_heat": 2.0}, {"branch": 3, "at": "q = (0, 1/11, 0)", "equivalent_wavevectors": 2, "frequency_cm-1": 22, "speed_km_per_s": 3.8, "lifetime_ps": 14, "percent_of_heat": 1.4}, {"branch": 2, "at": "q = (1/11, 0, −1/11)", "equivalent_wavevectors": 2, "frequency_cm-1": 20, "speed_km_per_s": 2.8, "lifetime_ps": 19, "percent_of_heat": 1.2}, {"branch": 2, "at": "q = (0, 1/11, 0)", "equivalent_wavevectors": 2, "frequency_cm-1": 15, "speed_km_per_s": 2.6, "lifetime_ps": 24, "percent_of_heat": 1.2}, {"branch": 3, "at": "q = (1/11, 1/11, −1/11)", "equivalent_wavevectors": 2, "frequency_cm-1": 34, "speed_km_per_s": 3.9, "lifetime_ps": 8.0, "percent_of_heat": 0.9}, {"branch": 3, "at": "q = (1/11, 0, 0)", "equivalent_wavevectors": 2, "frequency_cm-1": 31, "speed_km_per_s": 3.9, "lifetime_ps": 7.0, "percent_of_heat": 0.8}, {"branch": 1, "at": "q = (0, 0, 1/11)", "equivalent_wavevectors": 2, "frequency_cm-1": 12, "speed_km_per_s": 2.2, "lifetime_ps": 21, "percent_of_heat": 0.8}], "heat_capacity_weighted_anharmonic_linewidth_percent_of_frequency": 5.0, "cubic_forces_at_classical_thermal_displacements_percent_of_harmonic": 19, "four_phonon_percent_of_heat_carrying_phonons_scattering": 13, "tunnelling_percent_of_conductivity": 15}, "ground_state": {"method": "r²SCAN", "program": "dft", "energy_above_hull_meV_per_atom": 26, "magnetic_order": "antiferromagnetic"}, "notes_on_the_results": {"notes": ["Those differ slightly, which adds to the error of any difference between the runs, and can by itself fail a check.", "The direction of the lowest principal value lies 43° from the normal to a and b.", "The conductivity would be 16% higher without four-phonon scattering, and 1% lower in the relaxation-time approximation.", "Our own correction for the longest sound waves, which phono3py's mesh samples poorly, gives 7% of the conductivity.", "The grains' walls are taken to scatter every phonon. The conductivity in grains includes 0.26 W/(m K) of tunnelling, which was calculated again with the walls' scattering added to the modes' widths. The values by axis within one grain include tunnelling.", "Tunnelling isn't calculated again for the mean values without four-phonon scattering and with one isotope of each element, but is held at 0.26 W/(m K).", "By the fitted force constants, the lowest optical mode at Γ is 82 cm⁻¹, with 76% of its kinetic energy on Sr and 17% on Au; and the lowest mode of the waves that double the cell, at q = (1/2, 0, 0), is 48 cm⁻¹, moving the atoms mostly along c, with 59% of its kinetic energy on Au, 25% on F (10% on F1) and 16% on Sr. A mode can be low because its atoms are heavy, so these shares needn't show which atom is held most loosely.", "At 300 K its phonons are strongly damped. Heat then also shifts their frequencies, which is left out, and can change the value by a third or more.", "A separate calculation of its harmonic spectrum, by frozen waves, found no imaginary mode at its own wavevectors.", "The remaining notes are on the crystal's structure and ground state.", "The crystal's relaxation moved far from the starting structure.", "Without a U, the gap in r²SCAN of a compound with moments on an open d shell can be several times too narrow."]}, "run_times": {"this_property": ["Drawing of randomly displaced supercells: 2 s on 4 vCPUs (AMD EPYC).", "r²SCAN single point, 88 runs (spin-polarised): from 13 s (64 atoms, 2×2×2 k-mesh) to 59 s (80 atoms, 12 k-points) on 16 vCPUs (AMD EPYC), summing to 43 min.", "r²SCAN single point, 2 runs (80 atoms, spin-polarised): 2.3 min (8 k-points) and 2.3 min (2×2×2 k-mesh) on 16 vCPUs (AMD EPYC).", "PBEsol+U single point, 4 runs (16 atoms, spin-polarised): from 7 s (24 k-points, light settings) to 11 s (40 k-points) on 4 vCPUs (AMD EPYC), summing to 37 s.", "PBEsol+U single point, 2 runs (16 atoms, spin-polarised): 19 s (168 k-points) and 25 s (192 k-points) on 16 vCPUs (AMD EPYC).", "PBEsol+U search for the lowest filling of the orbitals, 2 runs (16 atoms, spin-polarised, light settings): 4 s (18 k-points) and 6 s (12 k-points) on 4 vCPUs (AMD EPYC).", "PBEsol+U relaxation, 2 runs (16 atoms, spin-polarised): 15 s (100 k-points, 2 steps) and 40 s (96 k-points, 14 steps) on 16 vCPUs (AMD EPYC).", "PBEsol+U single point with band energies, 3 runs (16 atoms, 168 k-points, spin-polarised): from 20 s (bands at 15 k-points) to 39 s (bands at 320 k-points) on 16 vCPUs (AMD EPYC), summing to 87 s.", "PBEsol+U DFPT permittivity and Born charges with their ground state (16 atoms, 105 k-points, further k-points of its own for the field's response, spin-polarised): 2.2 min on 16 vCPUs (AMD EPYC).", "phono3py and FourPhonon, phonon Boltzmann transport with three-phonon scattering and randomly sampled four-phonon processes, after a fit of force constants to given forces (8 atoms, 1,331 three-phonon q-points): 8.7 min on 16 vCPUs (Intel Xeon).", "Together these used 16 vCPU-hours."]}}